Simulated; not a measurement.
{"guest": "P", "face": "Al₃Ti(110)", "about": "P in place of Ti, from the face inwards. That bears on whether it gathers at the face of a growing film of Al3Ti, or is buried in it. The face was cut from the crystal with a = 3.83, c = 8.61 Å, with Al outermost.", "method": "Plane-wave PAW DFT in VASP 6.6.1, with its usual datasets at 450 eV. rev-vdW-DF2 made the structures, from the proposals of the learned potential PET-MAD. RPBE, BEEF-vdW and r²SCAN+rVV10 are single points on those, with all lengths scaled to each one's own lattice. The face is an ideal one, in a small cell with no other defect, and energies are electronic unless they say otherwise. The slab is Al42Ti12, 10.8 Å thick with its lowest 18 atoms held, in a cell of 0.70 nm² by 24.3 Å. Its k-mesh is 3×3 for structures and 4×4 shifted for energies, which are extrapolated from a Gaussian smearing of 0.2 eV, and have a dipole correction. The slab's runs have no spin, and each state was tested for a magnet from one start in rev-vdW-DF2. Against rev-vdW-DF2's, lengths are +1.0% in RPBE, +0.1% in BEEF-vdW, -0.4% in r²SCAN+rVV10. The guest is counted from PH3 less 3/2 H2, in the gas, and the atom that it replaces from solid Ti, which needn't be in equilibrium with this compound.", "search": "One Ti atom was replaced in each of 2 of its planes. At each site, PET-MAD relaxed 32 starts up to 1.5 Å off the site, and DFT the lowest one or two that stayed within 2.4 Å of it and left the other atoms on theirs. Any structure in which whole planes of the film had slid was set aside, even if lower, since these values are for the unfaulted film. The guest may be lower between the atoms, on top of the face, or where a neighbour has filled the site, none of which is sought here, and nor is any barrier.", "known_errors": ["Our check against measurements, mostly quoted ones, had only lone atoms in pure metals, with no halogen and only two on a lattice site. It added the interstitials' zero-point energies. For the deepest H's energy against the enthalpy of solution in the bulk, in 14 cases (H), rev-vdW-DF2 was off by a mean 0.11 eV (24% of their mean size), and by 21% in the changes between them, which met our mark. The first figure is 42% in RPBE, 52% in BEEF-vdW and 23% in r²SCAN+rVV10. For the face's state against the deepest, beside the enthalpy of segregation, in 15 cases (C, S, Si and H), rev-vdW-DF2 was off by a mean 0.29 eV (23% of their mean size), and by 56% in the changes between them, which missed our mark. The first figure is 25% in RPBE, 25% in BEEF-vdW and 30% in r²SCAN+rVV10. Those on a lattice site were off by 0.70 eV (50%) and 0.75 eV (79%), against measurements that we had marked beforehand as weak.", "In random samples, the differences between a case's states and tops moved by a mean 0.01 eV (1% of their mean size) and at most 0.10 eV, in 174 cases, with two more k-points each way in rev-vdW-DF2. Lone atoms' formation energies then moved by a mean 0.01 eV (1% of their mean size) and at most 0.14 eV, in 171 cases. The Bader charges' grid wasn't tested.", "Our DFT code, a second code with its own datasets, differed on the energies between states and tops by a mean 0.02 eV (1% of their mean size) and at most 0.14 eV, in 122 cases, and in r²SCAN+rVV10 by a mean 0.02 eV (1% of their mean size) and at most 0.15 eV, in 122 cases. It didn't repeat the formation energies.", "On lattice sites, a larger slab moved those differences in rev-vdW-DF2 by a mean 0.11 eV (13% of their mean size) and at most 0.53 eV, in 18 cases, and the formation energies by a mean 0.09 eV (5% of their mean size) and at most 0.59 eV, in 20 cases.", "Between the atoms, a larger slab moved those differences in rev-vdW-DF2 by a mean 0.08 eV (4% of their mean size) and at most 0.37 eV, in 9 cases, and the formation energies by a mean 0.05 eV (4% of their mean size) and at most 0.20 eV, in 9 cases.", "With three times the starts, on the same potential, 1 of 119 states and 1 of 15 tops were new or over 0.05 eV lower."], "sites": [{"site_under_the_outermost_atoms_Å": 1.3, "the_guest_lies": "beside or over the vacancy, rather than in it", "formation_energy_eV": {"rev-vdW-DF2": 1.48, "RPBE": 1.97, "BEEF-vdW": 1.76, "r²SCAN+rVV10": 2.0, "range": "0.52 eV, 29% of their mean size", "signs": "agree"}, "energy_over_that_at_4.0_Å_eV": {"rev-vdW-DF2": 0.2, "RPBE": 0.14, "BEEF-vdW": 0.11, "r²SCAN+rVV10": 0.17, "range": "0.09 eV, 58% of their mean size", "signs": "agree"}, "in_rev-vdW-DF2": {"move_off_the_site_Å": 1.74, "height_over_the_clean_face's_outermost_atoms_Å": 0.36, "nearest_neighbours_Å": {"Al": [2.37, 2.55, 2.55, 2.61]}, "bader_charge_e": -1.78, "largest_move_of_a_film_atom_Å": 0.43, "it_and_its_neighbours_Å": "P 0.00 0.00 0.36; Al -1.86 1.46 0.23; Al 0.84 2.38 -0.01; Al -1.62 -1.18 -1.21; Al 0.55 -2.54 0.15"}}, {"site_under_the_outermost_atoms_Å": 4.0, "the_guest_lies": "beside or over the vacancy, rather than in it", "formation_energy_eV": {"rev-vdW-DF2": 1.28, "RPBE": 1.82, "BEEF-vdW": 1.65, "r²SCAN+rVV10": 1.83, "range": "0.55 eV, 33% of their mean size", "signs": "agree"}, "in_rev-vdW-DF2": {"move_off_the_site_Å": 1.64, "height_over_the_clean_face's_outermost_atoms_Å": -2.38, "nearest_neighbours_Å": {"Al": [2.43, 2.62, 2.62, 2.62, 2.62], "Ti": [2.82, 2.82]}, "bader_charge_e": -1.79, "largest_move_of_a_film_atom_Å": 1.15, "it_and_its_neighbours_Å": "P 0.00 0.00 -2.38; Al 0.00 0.00 0.05; Al -2.26 1.31 -2.60; Al -0.18 -2.60 -2.60; Al 2.26 -1.31 -2.60; Al 0.19 2.60 -2.60; Ti -2.26 -1.19 -1.18; Ti 2.26 1.19 -1.18"}}], "run_times": ["rev-vdW-DF2 single points on a crystal at several volumes in VASP, 2 runs (2 to 4 atoms): 539 to 546 s each on 16 vCPUs (AMD EPYC).", "RPBE single points on a crystal at several volumes in VASP, 2 runs (2 to 4 atoms): 60 to 63 s each on 16 vCPUs (AMD EPYC).", "BEEF-vdW single points on a crystal at several volumes in VASP, 2 runs (2 to 4 atoms): 542 to 553 s each on 16 vCPUs (AMD EPYC).", "r²SCAN+rVV10 single points on a crystal at several volumes in VASP, 2 runs (2 to 4 atoms): 160 to 242 s each on 16 vCPUs (AMD EPYC).", "a search with the learned potential PET-MAD, 3 runs (54 atoms): 29 to 58 s each on 16 vCPUs (AMD EPYC, Intel Xeon).", "rev-vdW-DF2 relaxation of a slab in VASP, with the learned potential PET-MAD choosing the steps, 6 runs (54 atoms): 448 to 1,112 s each on 16 vCPUs (AMD EPYC).", "rev-vdW-DF2 single point on a slab in VASP, with Bader's charges by critic2, 4 runs (54 atoms): 491 to 1,061 s each on 16 vCPUs (AMD EPYC, Intel Xeon).", "RPBE, BEEF-vdW and r²SCAN+rVV10 single points on a slab in VASP, 3 runs (54 atoms): 2,364 to 3,299 s each on 16 vCPUs (AMD EPYC).", "rev-vdW-DF2 test for spin in VASP, 3 runs (54 atoms): 732 to 1,331 s each on 16 vCPUs (AMD EPYC, Intel Xeon).", "rev-vdW-DF2 relaxation of a molecule, and its single points in four functionals, in VASP, 2 runs (2 to 4 atoms): 132 to 197 s each on 16 vCPUs (AMD EPYC)."]}